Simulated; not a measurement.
{"formula": "C8H6Br2HgN4", "space_group": "P2_1/c", "property": "spin–orbit splittings at the band edges", "method": {"name": "r²SCAN with spin–orbit coupling", "program": "dft", "known_error": "In our tests on 11 semiconductors with no atom heavier than tellurium, r²SCAN's split-off energies were typically 5% under the measured ones (in Carrier and Wei, arXiv:cond-mat/0403409), while its gaps are usually too narrow, and its spin splittings have had only one test against measurement (Sakano et al., arXiv:1205.3005)."}, "notes": ["The bands, and so the gap, were made self-consistent with spin–orbit coupling, with no atom moved.", "The crystal has an inversion, which with time reversal keeps every level twofold, so no band's spins are split.", "Coordinates of k are in the reciprocal axes of the conventional cell.", "The remaining notes are on the crystal's structure and ground state.", "The gap in r²SCAN+rVV10 is typically 20 to 30% too narrow, by our tests."], "values": {"r²SCAN_gap_without_the_coupling_eV": 2.21, "r²SCAN_gap_with_the_coupling_eV": 2.18, "valence_top_at": "Γ", "conduction_bottom_at": "near k = (0.17, 0, 0.33)", "valence_spin_splitting_meV": 0, "valence_spin_splitting_coefficient_α_eV_Å": 0, "conduction_spin_splitting_meV": 0, "conduction_spin_splitting_coefficient_α_eV_Å": 0}, "structure": {"cell": {"a": 10.716, "b": 3.947, "c": 12.744, "beta": 93.95}, "sites": [["Hg", "2a", 0, 0, 0], ["C", "4e", 0.2466, 0.2096, 0.3494], ["C", "4e", 0.3239, 0.0001, 0.9944], ["C", "4e", 0.3682, 0.1531, 0.3212], ["C", "4e", 0.4457, 0.0623, 0.967], ["N", "4e", 0.2255, 0.1133, 0.9354], ["N", "4e", 0.4674, 0.2341, 0.8793], ["H", "4e", 0.166, 0.1108, 0.3031], ["H", "4e", 0.3057, 0.6453, 0.5639], ["H", "4e", 0.3858, 0.0124, 0.2504], ["Br", "4e", 0.0906, 0.5978, 0.1413]], "relaxed_in": "r²SCAN+rVV10", "starting_structure": "a measured one from the Crystallography Open Database"}, "ground_state": {"method": "r²SCAN+rVV10", "program": "dft", "energy_above_hull_meV_per_atom": 273, "magnetic_order": "none"}, "notes_on_the_results": {"notes": ["Without the coupling, neither edge is a threefold level that lies clear of the other bands, so no split-off energy is given.", "The remaining notes are on the crystal's structure and ground state.", "Its volume ends 5% smaller than in the measured structure from which it began. The calculation leaves out thermal and zero-point expansion."]}, "run_times": {"this_property": ["r²SCAN single point (42 atoms, 20 k-points): 19 s on 4 vCPUs (AMD EPYC).", "r²SCAN single point (42 atoms, 84 k-points): 17 s on 16 vCPUs (AMD EPYC).", "r²SCAN single point with band energies, 3 runs (42 atoms, 20 k-points): from 7 s (bands at 10 k-points) to 19 s (bands at 65 k-points) on 16 vCPUs (AMD EPYC), summing to 41 s.", "r²SCAN+SOC single point with band energies (42 atoms, 20 k-points, with a search for the band edges over many further k-points): 27 s on 16 vCPUs (AMD EPYC).", "Together these used 24 vCPU-minutes."]}}